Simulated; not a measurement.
{"series": "The resistance of grain boundaries in Ta (bcc): the misorientation of the (113) twin, on other planes through [1-10]", "what_changes": "the plane's inclination to (113). A member keeps its usual name, which may be another description of the same boundary.", "about": "These values are gathered from the members' own records, and the series may have further members that aren't given here. A pair of members is compared in the methods that have both. The methods disagree on it if two put it in opposite orders, each by more than any stated margin, and it's otherwise too close to tell if one is within that margin. Signs are counted likewise. A percentage is null where the mean size is within the margin. Agreement between methods doesn't show that they're right.", "quantities": [{"quantity": "the specific resistance at 300 K, in fΩ m²", "methods_and_checks": ["Landauer transmission from plane-wave DFT, in r²SCAN, PBEsol, LAK (the meta-GGA of Lebeda, Aschebrock and Kümmel) and PBEsol+SOC (with spin–orbit coupling), across one flat, ordered boundary that r²SCAN relaxed from potentials' proposals. The resistance leaves out the perfect crystals' ballistic one. This method missed its lab check. As a share of what measured polycrystals show for each boundary crossed, which is itself uncertain by up to twofold, the median resistance of clean coincidence boundaries was about 90% in Al, 20% in Cu and 20% in Ni. Against less certain measurements it was about 50% in Au and 80% in Mo. Aluminium's coherent twin resisted 9 times as much as in its one measurement, in each of two programs. Earlier studies by this method missed too, as real boundaries in bulk metals resisted more than the calculated ones."], "members": [{"member": "Σ11 (113)[1-10] symmetric tilt boundary, at 0.0°", "r²SCAN": 0.754, "PBEsol": 0.697, "LAK": 0.843, "PBEsol+SOC": 0.712}, {"member": "Σ11 (7 7 10)/(1 1 14)[1-10] asymmetric tilt boundary, at 19.5°", "note": "A lower candidate was set aside, since its grains had distorted to their middles or its relaxation hadn't ended. The bicrystal in which it was searched was distorted even in its grains' middles, so thicker grains may have another form. In the transmission's longer slab r²SCAN leaves a force of 0.11 eV/Å on a relaxed atom.", "r²SCAN": 0.818, "PBEsol": 0.769, "LAK": 0.887, "PBEsol+SOC": 0.782}, {"member": "Σ11 (554)/(-1-18)[1-10] asymmetric tilt boundary, at 35.3°", "r²SCAN": 0.792, "PBEsol": 0.744, "LAK": 0.864, "PBEsol+SOC": 0.757}, {"member": "Σ11 (441)/(-2-25)[1-10] asymmetric tilt boundary, at 54.7°", "note": "The bicrystal in which it was searched was distorted even in its grains' middles, so thicker grains may have another form.", "r²SCAN": 0.918, "PBEsol": 0.85, "LAK": 1.02, "PBEsol+SOC": 0.862}, {"member": "Σ11 (332)[1-10] symmetric tilt boundary, at 90.0°", "note": "In the transmission's longer slab r²SCAN leaves a force of 0.10 eV/Å on a relaxed atom.", "r²SCAN": 0.74, "PBEsol": 0.677, "LAK": 0.836, "PBEsol+SOC": 0.686}], "agreement": {"margin": 0.02, "all methods": {"on_each_member's_sign": {"agree": 5, "disagree": 0}, "on_each_pair's_order": {"agree": 9, "disagree": 0, "too_close_to_tell": 1}}, "PBEsol against r²SCAN": {"on_each_member's_sign": {"agree": 5, "disagree": 0}, "on_each_pair's_order": {"agree": 9, "disagree": 0, "too_close_to_tell": 1}, "mean_difference": -0.057, "mean_absolute_difference_as_percent_of_the_mean_size": 7.1, "mean_absolute_difference_in_changes_between_members_as_percent_of_their_mean_size": 12.9}, "LAK against r²SCAN": {"on_each_member's_sign": {"agree": 5, "disagree": 0}, "on_each_pair's_order": {"agree": 9, "disagree": 0, "too_close_to_tell": 1}, "mean_difference": 0.0856, "mean_absolute_difference_as_percent_of_the_mean_size": 10.6, "mean_absolute_difference_in_changes_between_members_as_percent_of_their_mean_size": 21.4}, "PBEsol+SOC against r²SCAN": {"on_each_member's_sign": {"agree": 5, "disagree": 0}, "on_each_pair's_order": {"agree": 9, "disagree": 0, "too_close_to_tell": 1}, "mean_difference": -0.0446, "mean_absolute_difference_as_percent_of_the_mean_size": 5.5, "mean_absolute_difference_in_changes_between_members_as_percent_of_their_mean_size": 14.3}}}]}